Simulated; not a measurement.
{"formula": "Ag2HgGeO4", "space_group": "Fmm2", "property": "optical response and colour of a metal", "method": {"name": "r²SCAN", "program": "dft", "known_error": "In our tests on 21 metals, its reflectance near 633 nm missed the measured one by 4 percentage points in the median, but by 19 to 28 in copper, TiN and AuAl₂, and in an earlier test by 38 in VN."}, "notes": ["The spectrum is that of independent particles, without local fields or spin–orbit coupling. The free electrons' damping isn't calculated, but taken as 0.1 eV. The transitions between bands are smeared by 0.1 eV, and their lifetimes, which would smooth peaks and dips, are left out.", "A reflectance is a flat surface's at normal incidence, and the colour is that of its mirror reflection in daylight. They and ε are means over polarisations. The film is free-standing and has that mean ε, and the sunlight is AM1.5G. The sphere is far smaller than the wavelength, and a value for a range is a mean over photon energy.", "r²SCAN puts the filled d bands of Ag too high, so any transitions from them begin too low, in a true metal by some tenths of an eV.", "The remaining notes are on the crystal's structure and ground state.", "r²SCAN puts Cu's and Ag's filled d levels too high, so such a compound's gap is typically 0.8 to 1.5 eV too narrow, and can close."], "caution": "Some of these results are doubtful; see the notes after them.", "values": {"unscreened_plasma_energy_of_free_electrons_eV": null, "polarisation_of_plasmon_and_onset": "none, as they are those of the mean ε", "lowest_plasmon_eV": null, "interband_onset_eV": null, "reflectance_percent": {"450 nm": 15, "550 nm": 15, "633 nm": 15, "650 nm": 15}, "permittivity_at_633_nm": {"ε1": 4.6, "ε2": 1.7}, "interband_ε2": {"0.5 eV": 2.7, "0.75 eV": 2.2, "1 eV": 2.2, "1.25 eV": 2.0, "1.5 eV": 1.8, "2 eV": 1.7, "3 eV": 1.9, "5 eV": 3.0}, "colour_CIELAB": {"L*": 45, "a*": 1, "b*": -1, "C*": 1}, "sunlight_absorbed_by_an_opaque_piece_percent": 84, "daylight_through_a_10_nm_film_percent": 81, "width_of_hyperbolic_range_eV": 0.0, "absorption_of_a_small_sphere_in_water_um2_per_um3": {"400 to 700 nm": 6.5, "700 to 1350 nm": 3.7}, "mean_interband_ε2_from_800_to_2500_nm": 2.1}, "structure": {"cell": {"a": 6.661, "b": 6.844, "c": 10.677}, "sites": [["Ag", "8b", 0.25, 0.25, 0], ["Hg", "4a", 0, 0, 0.2181], ["Ge", "4a", 0, 0, 0.7631], ["O", "8c", 0, 0.201, 0.658], ["O", "8d", 0.2179, 0, 0.8548]], "relaxed_in": "r²SCAN", "starting_structure": "a calculated one from the Alexandria database"}, "ground_state": {"method": "r²SCAN", "program": "dft", "energy_above_hull_meV_per_atom": 72, "magnetic_order": "none"}, "notes_on_the_results": {"notes": ["In this method it is a semimetal, whose few free carriers depend on how the Fermi level is smeared. Their plasma energy comes out about 0.4 eV (0.4 along a, 0.6 along b and 0.3 along c), which is too rough to count as a value, and the plasmon gets none either.", "Up to 8 eV, the mean ε₂ of the transitions between bands has a local peak of 3.0 at 5.0 eV. It is already over 1 at 0.3 eV, the lowest energy that is looked at, so no onset is given.", "The absorption of a small sphere of it in water has no strong, clear peak between 0.5 and 5 eV, but rises to 25 μm² per μm³ by 5 eV. The sphere's plasmon needs ε₁ near −3.5 and a small ε₂."]}, "run_times": {"this_property": ["r²SCAN single point with independent-particle optics (8 atoms, 512 k-points, 38 empty bands): 39 min on 4 vCPUs (Intel Xeon)."]}}